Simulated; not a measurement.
{"material": "amorphous Al₈₅Sc₉Zr₆ oxide", "family": "amorphous high-κ oxides", "design": {"base": "Al", "second": "Sc", "second_percent": 9, "third": "Zr", "third_percent": 6, "fourth": null, "fourth_percent": 0, "nitrogen": 0}, "nominal_atomic_percent": {"Al": 33.6, "O": 60.47, "Sc": 3.56, "Zr": 2.37}, "method": "One cell of this glass, which learned potentials quenched from the melt and DFT then relaxed. One cell's values scatter about the glass's. Springs kept the hot anions from pairing. So fast a quench leaves more disorder than a real glass has, and the composition may really crystallise or unmix. VASP then calculated the cells in r²SCAN+rVV10 at one k-point, without spin. A cell counts as relaxed if no force is over 0.15 eV/Å. A learned potential proposes how the ions follow a strain or a field, and directions in which it slides are pinned. That can leave one cell's modulus a fifth too high. The moduli are Voigt's averages, an upper bound. Neighbours are counted within 1.32 times the cation's usual distance to its three nearest anions, and their means are over the cations. The mean bond length averages each kind of bond's median. The formation energy is from the elements' crystals and molecules, whose runs had their own cutoff and k-meshes, with no correction. The electrons' responses are plain r²SCAN's. The spectrum is of independent electrons on a finer mesh, with the empty bands raised by HSE06's shift. Tauc's line is fitted where α is 30,000 to 200,000 per cm, and no gap is given where it ends well below the cells' lowest transitions. The index is at 633 nm, from ε∞ in a finite field, with that spectrum's dispersion.", "check_against_measurements": {"summary": "Against measurements on dense films and bulk glasses of oxides and oxynitrides, this method's mean error, and its root-mean-square error in a change, were: density 1% low and 5% (45 cases); Young's modulus 18% low and 21% (29 cases); index 1% high and 3% (34 cases); dielectric constant κ 3% low and 37% (76 cases); Tauc gap 13% low and 23% (31 cases, and 1 with no value). Over amorphous materials of all sorts, they were 1% high and 2% for 50 bond lengths, and 1% high and 13% for 53 coordination numbers. No formation energy or thermal conductivity was compared.", "properties": {"density": {"bar": "met", "least_change_taken_as_resolved": "12%"}, "Young's modulus": {"bar": "missed, with an error in a change of 21% (23% among films), against a bar of 11% and 64% for predicting no change", "least_change_taken_as_resolved": "26%"}, "refractive index": {"bar": "missed, with an error in a change of 4.1% among films, against a bar of 3.5% and 19% for predicting no change", "least_change_taken_as_resolved": "7%"}, "dielectric constant κ": {"bar": "missed, with an error in a change of 37% (45% among films), against a bar of 15% and 90% for predicting no change", "least_change_taken_as_resolved": "57%"}, "Tauc gap": {"bar": "missed, with an error in a change of 23%, against a bar of 9% and 39% for predicting no change", "least_change_taken_as_resolved": "26%"}, "mean bond length": {"bar": "missed, with an error in a change of 2.7% among films, against a bar of 2% and 22% for predicting no change", "least_change_taken_as_resolved": "4%"}, "mean coordination number": {"bar": "missed, with an error in a change of 13% (15% among films), against a bar of 10% and 69% for predicting no change", "least_change_taken_as_resolved": "17%"}}}, "atoms_in_the_cell": {"Al": 34, "O": 61, "Sc": 4, "Zr": 2}, "density_g_per_cm3": 3.529, "youngs_modulus_gpa": 170.758, "mean_coordination": 4.975, "mean_bond_length_angstrom": 1.885, "formation_energy_ev_per_atom": -3.309, "bulk_modulus_gpa": 115.067, "shear_modulus_gpa": 68.158, "failures": [], "structure_from_the_learned_potential": {"cubic_cell_side_angstrom": 10.208, "positions_angstrom": {"Al": [[7.969, 7.421, 7.295], [1.894, 8.203, 7.772], [1.643, 9.342, 4.006], [0.198, 6.363, 6.846], [10.205, 5.932, 1.109], [7.079, 3.955, 3.58], [9.865, 8.514, 9.689], [4.683, 8.965, 4.785], [2.914, 6.71, 5.176], [3.884, 4.262, 3.371], [6.918, 7.623, 10.051], [1.119, 3.667, 6.375], [1.023, 4.82, 9.254], [7.674, 1.564, 8.483], [2.006, 1.806, 3.494], [0.157, 1.216, 1.123], [8.297, 3.604, 0.443], [7.513, 0.528, 1.187], [5.249, 1.308, 3.335], [7.248, 4.849, 8.048], [6.077, 2.355, 5.998], [9.066, 1.55, 3.825], [5.937, 9.529, 7.61], [2.866, 3.23, 0.956], [4.77, 6.72, 7.894], [9.007, 8.807, 2.153], [2.507, 0.255, 9.521], [1.102, 4.437, 3.672], [8.701, 4.188, 5.779], [5.917, 6.003, 5.278], [3.64, 9.293, 1.949], [2.535, 7.462, 0.085], [5.1, 1.166, 0.075], [6.262, 7.982, 2.616]], "O": [[9.722, 3.017, 6.681], [2.009, 2.382, 7.251], [3.905, 4.663, 1.659], [1.912, 9.991, 7.735], [4.759, 0.57, 4.905], [1.72, 3.398, 2.303], [7.153, 4.142, 1.738], [0.029, 5.493, 2.753], [1.453, 6.104, 0.184], [7.679, 5.415, 4.665], [5.434, 4.742, 4.032], [1.697, 1.496, 0.326], [4.527, 2.852, 0.11], [4.869, 5.061, 8.756], [9.459, 7.463, 0.974], [8.741, 2.005, 0.972], [8.238, 8.172, 8.921], [5.702, 7.534, 4.368], [6.709, 0.649, 9.666], [8.161, 0.206, 2.993], [4.265, 6.241, 6.18], [7.193, 8.896, 1.192], [1.535, 8.921, 9.932], [5.966, 1.324, 1.706], [3.917, 10.114, 0.437], [2.311, 3.786, 9.61], [3.262, 7.68, 1.587], [1.51, 3.072, 4.741], [6.496, 6.317, 7.047], [1.255, 5.021, 7.548], [0.33, 7.527, 8.281], [3.798, 2.427, 3.242], [2.473, 0.104, 2.763], [4.437, 9.175, 6.65], [8.801, 5.555, 7.36], [1.822, 0.51, 5.151], [4.427, 2.741, 6.459], [7.156, 8.859, 6.521], [7.079, 3.723, 6.553], [2.641, 5.338, 4.099], [0.138, 5.154, 5.295], [5.681, 8.13, 8.781], [7.948, 7.838, 3.305], [0.091, 8.591, 3.56], [9.204, 7.578, 5.936], [5.909, 6.809, 1.304], [5.126, 9.408, 2.938], [6.516, 1.079, 7.18], [7.18, 5.81, 9.616], [3.058, 8.29, 4.373], [7.468, 3.291, 9.095], [8.733, 3.267, 4.077], [6.433, 2.337, 4.233], [1.65, 7.31, 6.222], [9.534, 9.883, 0.768], [0.331, 1.353, 2.894], [9.74, 4.553, 0.063], [9.242, 0.833, 8.391], [9.213, 0.677, 5.36], [3.189, 7.316, 8.623], [3.963, 1.112, 8.581]], "Sc": [[3.762, 3.261, 8.358], [0.232, 1.115, 6.933], [8.321, 9.214, 4.961], [9.298, 6.603, 4.126]], "Zr": [[5.57, 4.942, 0.545], [3.385, 0.9, 6.5]]}}, "structure_relaxed_by_dft": {"cubic_cell_side_angstrom": 10.2, "positions_angstrom": {"Al": [[7.96, 7.415, 7.296], [1.896, 8.2, 7.755], [1.648, 9.336, 4.005], [0.194, 6.365, 6.841], [10.192, 5.923, 1.104], [7.077, 3.953, 3.575], [9.854, 8.514, 9.68], [4.689, 8.957, 4.793], [2.906, 6.706, 5.164], [3.881, 4.265, 3.369], [6.913, 7.615, 10.053], [1.117, 3.669, 6.365], [1.018, 4.811, 9.243], [7.672, 1.558, 8.472], [2.005, 1.811, 3.483], [0.155, 1.216, 1.122], [8.284, 3.598, 0.444], [7.508, 0.52, 1.184], [5.246, 1.307, 3.328], [7.241, 4.845, 8.041], [6.074, 2.358, 5.988], [9.06, 1.547, 3.829], [5.931, 9.527, 7.625], [2.86, 3.229, 0.95], [4.767, 6.72, 7.881], [9.009, 8.796, 2.152], [2.505, 0.252, 9.515], [1.095, 4.428, 3.662], [8.694, 4.189, 5.778], [5.918, 5.999, 5.275], [3.643, 9.284, 1.95], [2.53, 7.453, 0.083], [5.095, 1.165, 0.069], [6.262, 7.982, 2.616]], "O": [[9.713, 3.014, 6.677], [2.013, 2.389, 7.243], [3.891, 4.665, 1.658], [1.92, 9.99, 7.735], [4.769, 0.566, 4.906], [1.718, 3.389, 2.298], [7.142, 4.135, 1.737], [0.022, 5.481, 2.747], [1.447, 6.098, 0.178], [7.674, 5.415, 4.662], [5.431, 4.738, 4.034], [1.697, 1.495, 0.327], [4.528, 2.855, 0.111], [4.864, 5.059, 8.741], [9.453, 7.457, 0.972], [8.729, 1.997, 0.966], [8.232, 8.16, 8.921], [5.723, 7.541, 4.377], [6.701, 0.637, 9.647], [8.15, 0.208, 2.997], [4.259, 6.244, 6.168], [7.188, 8.887, 1.197], [1.532, 8.912, 9.927], [5.958, 1.315, 1.699], [3.916, 10.1, 0.434], [2.308, 3.78, 9.598], [3.257, 7.671, 1.589], [1.502, 3.065, 4.735], [6.49, 6.311, 7.04], [1.254, 5.022, 7.537], [0.33, 7.531, 8.267], [3.801, 2.43, 3.248], [2.484, 0.109, 2.767], [4.434, 9.163, 6.657], [8.794, 5.551, 7.352], [1.82, 0.507, 5.153], [4.424, 2.742, 6.448], [7.149, 8.858, 6.533], [7.072, 3.724, 6.548], [2.629, 5.336, 4.09], [0.137, 5.149, 5.291], [5.677, 8.115, 8.779], [7.948, 7.834, 3.303], [0.101, 8.581, 3.552], [9.189, 7.571, 5.929], [5.911, 6.798, 1.315], [5.124, 9.402, 2.941], [6.509, 1.086, 7.173], [7.172, 5.798, 9.611], [3.066, 8.285, 4.366], [7.456, 3.282, 9.086], [8.729, 3.264, 4.078], [6.43, 2.335, 4.227], [1.641, 7.313, 6.205], [9.525, 9.875, 0.772], [0.328, 1.345, 2.894], [9.728, 4.543, 0.06], [9.241, 0.819, 8.392], [9.202, 0.67, 5.362], [3.187, 7.311, 8.614], [3.966, 1.116, 8.574]], "Sc": [[3.754, 3.258, 8.341], [0.238, 1.117, 6.929], [8.294, 9.208, 4.959], [9.297, 6.602, 4.119]], "Zr": [[5.554, 4.939, 0.538], [3.389, 0.902, 6.49]]}}, "run_times": ["melt and quench on the learned potential PET-MAD-S 1.6 (with VASP's single points, to correct its pressure), 6 runs (99 to 101 atoms): 5,397 to 7,925 s each on 4 vCPUs (AMD EPYC).", "r²SCAN+rVV10 relaxation in VASP, 6 runs (99 to 101 atoms): 335 to 462 s each on 16 vCPUs (AMD EPYC, Intel Xeon).", "r²SCAN response to a field in VASP, 4 runs (99 to 101 atoms): 741 to 1,532 s each on 16 vCPUs (AMD EPYC).", "r²SCAN+rVV10 force constants in VASP, 4 runs (99 to 101 atoms): 422 to 882 s each on 16 vCPUs (AMD EPYC).", "r²SCAN+rVV10 elastic constants in VASP, 6 runs (99 to 101 atoms): 674 to 1,231 s each on 16 vCPUs (AMD EPYC, Intel Xeon).", "HSE06 levels in VASP, 4 runs (99 to 101 atoms): 142 to 160 s each on 16 vCPUs (AMD EPYC, Intel Xeon).", "r²SCAN optical spectrum in VASP, 4 runs (99 to 101 atoms): 379 to 798 s each on 16 vCPUs (AMD EPYC, Intel Xeon)."]}